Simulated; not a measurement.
{"formula": "K2Co(SeO4)2·6H2O", "space_group": "P2_1/c", "property": "magnetic ground state among collinear orders", "method": {"name": "r²SCAN+U (U = 2.3 eV on Co)", "program": "dft", "known_error": "On oxides and halides with a U in our tests, it told rightly whether a magnet has a net moment or is an antiferromagnet in 158 of 184, missed measured ordered moments by 0.3 μB on average, and gave an order to 10 of 11 that really have none. Its competing phases and elements may have used any of our builds. Put on one zero, their energies agreed within 0.13 meV per atom in nine of ten, but about one magnetic run in fifty ended in another state."}, "notes": ["The moments are spins alone, and a site's is that within a sphere whose radius is about 0.4 of its atom's shortest bond.", "This is the lowest state found from seven collinear starts.", "In our tests on oxides, the gap in r²SCAN with a U missed measured ones by 0.5 eV on average, and was about as often too wide as too narrow."], "caution": "Some of these results are doubtful; see the notes after them.", "values": {"magnetic_order": "ferromagnetic", "kind_of_order_is_decided_in_this_method": false, "net_moment_μB_per_formula_unit": 3.0, "magnetisation_T": 0.1, "site_moments_μB": {"Co": 2.63}}, "structure": {"cell": {"a": 6.29, "b": 12.26, "c": 9.173, "beta": 103.74}, "sites": [["K", "4e", 0.3378, 0.1636, 0.6373], ["Co", "2a", 0, 0, 0], ["H", "4e", 0.0047, 0.1891, 0.8578], ["H", "4e", 0.0742, 0.5995, 0.7648], ["H", "4e", 0.0996, 0.1195, 0.2542], ["H", "4e", 0.3186, 0.0813, 0.2148], ["H", "4e", 0.3342, 0.5571, 0.3952], ["H", "4e", 0.3383, 0.6387, 0.529], ["Se", "4e", 0.2785, 0.6336, 0.0856], ["O", "4e", 0.0355, 0.1144, 0.8297], ["O", "4e", 0.0346, 0.6736, 0.1034], ["O", "4e", 0.1699, 0.1082, 0.171], ["O", "4e", 0.2582, 0.5696, 0.9258], ["O", "4e", 0.2933, 0.565, 0.4917], ["O", "4e", 0.3916, 0.5508, 0.2241], ["O", "4e", 0.4419, 0.7399, 0.0932]], "relaxed_in": "r²SCAN+U (U = 2.3 eV on Co)", "starting_structure": "a calculated one from the Materials Project"}, "ground_state": {"method": "r²SCAN+U", "program": "dft", "energy_above_hull_meV_per_atom": 0}, "notes_on_the_results": {"notes": ["The lowest orders that were compared lie within 1 meV per magnetic atom of each other, so in this method the crystal would order only below about 10 K, if at all, unless other pairs of spins couple more strongly.", "The magnetic order is undecided, since the lowest states are too close to rank with confidence. One of them has opposed spins and no net moment, and the values are for another.", "The electrons with a U may settle in several states, and this is the lowest that a search found in this cell."]}}